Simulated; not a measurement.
{"formula": "Na5InS4", "space_group": "P2_1/m", "property": "electronic permittivity and Born charges", "method": {"name": "HSE06 perturbation theory, with the ions held, on the structure from r²SCAN", "program": "dft", "known_error": "In our tests of HSE06 on 19 crystals without moments, the electronic permittivity was typically 2% from the measured one, and at worst 35% too low."}, "notes": ["The indices and the reflectance, at normal incidence, hold well below the gap and above the vibrations, and the polarisability is by Clausius and Mossotti's relation. A single permittivity is a mean over directions, and the single index and the reflectance follow from the mean electronic permittivity. The principal indices are listed lowest first, and the birefringence is their spread.", "Tensors have x along a and y in the plane of a and b, and a Born tensor is that of the atom at its site's listed position, with a row for each direction of the field. An element's sites are numbered in the structure's order.", "The structure's stability wasn't tested in HSE06.", "The remaining notes are on the crystal's structure and ground state.", "The gap in r²SCAN is typically 20 to 30% too narrow, by our tests."], "caution": "Some of these results are doubtful; see the notes after them.", "structure": {"cell": {"a": 6.77, "b": 8.768, "c": 7.821, "beta": 91.11}, "sites": [["Na", "2a", 0, 0, 0], ["Na", "2e", 0.0261, 0.25, 0.4726], ["Na", "2e", 0.331, 0.25, 0.8393], ["Na", "4f", 0.3436, 0.5202, 0.335], ["In", "2e", 0.6391, 0.25, 0.1765], ["S", "2e", 0.2714, 0.25, 0.1788], ["S", "2e", 0.7596, 0.25, 0.8798], ["S", "4f", 0.233, 0.5187, 0.6716]], "relaxed_in": "r²SCAN", "starting_structure": "a calculated one from the Materials Project"}, "values": {"electronic_permittivity": 3.66, "refractive_index": 1.91, "principal_refractive_indices": [1.896, 1.903, 1.937], "birefringence": 0.04, "reflectance_below_the_gap": 0.098, "electronic_polarisability_Å3_per_formula_unit": 26.0, "electronic_permittivity_tensor": [[3.75, 0, 0.01], [0, 3.62, 0], [0.01, 0, 3.6]], "born_charges_e": [{"site": "Na1", "mean": 1.13, "tensor": [[1.3, 0.06, 0.06], [-0.11, 1.15, 0.17], [-0.09, 0.24, 0.95]]}, {"site": "Na2", "mean": 1.26, "tensor": [[1.23, 0, -0.03], [0, 1.23, 0], [0.13, 0, 1.32]]}, {"site": "Na3", "mean": 1.0, "tensor": [[0.96, 0, 0.11], [0, 1.15, 0], [0.06, 0, 0.9]]}, {"site": "Na4", "mean": 1.0, "tensor": [[0.95, -0.12, -0.07], [-0.1, 0.92, 0.09], [-0.03, -0.12, 1.12]]}, {"site": "In", "mean": 2.41, "tensor": [[2.43, 0, 0.01], [0, 2.49, 0], [0, 0, 2.29]]}, {"site": "S1", "mean": -1.87, "tensor": [[-2.47, 0, 0.04], [0, -1.59, 0], [0, 0, -1.55]]}, {"site": "S2", "mean": -1.92, "tensor": [[-1.77, 0, 0.22], [0, -1.6, 0], [0.21, 0, -2.39]]}, {"site": "S3", "mean": -2.0, "tensor": [[-1.79, -0.19, -0.14], [-0.23, -2.34, -0.46], [-0.13, -0.28, -1.88]]}]}, "ground_state": {"method": "r²SCAN", "program": "dft", "energy_above_hull_meV_per_atom": 0, "magnetic_order": "none"}, "notes_on_the_results": {"notes": ["Those differ slightly, which adds to the error of any difference between the runs, and can by itself fail a check.", "The field's k-mesh was a little too coarse. So HSE06's response is corrected by two thirds of the change that r²SCAN shows from that mesh to a converged one, since HSE06's electronic permittivity changed by about that share in our tests. Uncorrected, the mean electronic permittivity is 3.62."]}, "run_times": {"this_property": ["HSE06 single point (20 atoms, 12 k-points): 18 s on 16 vCPUs (AMD EPYC).", "HSE06 DFPT permittivity and Born charges with their ground state (20 atoms, 12 k-points): 11 min on 32 vCPUs (Intel Xeon).", "r²SCAN DFPT permittivity and Born charges with their ground state (20 atoms, 12 k-points): 59 s on 16 vCPUs (Intel Xeon).", "r²SCAN DFPT permittivity and Born charges with their ground state (20 atoms, 36 k-points, further k-points of its own for the field's response): 39 s on 16 vCPUs (AMD EPYC).", "Together these used 6.2 vCPU-hours."]}}